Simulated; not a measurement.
{"formula": "Nb4Ru5Ir", "space_group": "P-1", "property": "Mössbauer parameters", "of": {"nucleus": "193Ir"}, "method": {"name": "r²SCAN", "program": "dft", "known_error": "These runs use's own PAW data, which differ from the ground state's."}, "notes": ["Spin–orbit coupling is left out, which can move the gradients at and beside Ir. In our tests it moved some heavy elements' by next to nothing, and Bi's in Bi₂Se₃ by over half."], "values": {"sites": {"Ir": {"isomer_shift_mm_per_s": 1.34, "quadrupole_splitting_mm_per_s": 1.47, "Vzz_1e21_V_per_m2": 9.1, "asymmetry": 0.52, "Vzz_axis": "at 40° to its shortest bond (to Nb)"}}}, "structure": {"cell": {"a": 4.735, "b": 5.443, "c": 6.574, "alpha": 75.23, "beta": 72.07, "gamma": 78.26}, "sites": [["Nb", "2i", 0.1993, 0.8336, 0.6256], ["Nb", "2i", 0.3496, 0.6271, 0.1974], ["Ru", "1a", 0, 0, 0], ["Ru", "2i", 0.2456, 0.3304, 0.594], ["Ru", "2i", 0.393, 0.1067, 0.1986], ["Ir", "1c", 0, 0.5, 0]], "relaxed_in": "r²SCAN", "starting_structure": "a calculated one from the Alexandria database"}, "ground_state": {"method": "r²SCAN", "program": "dft", "energy_above_hull_meV_per_atom": 55, "magnetic_order": "none"}, "notes_on_the_results": {"notes": ["The parameters are for atoms at rest. Velocities are for the γ ray of 73 keV. The splitting has the sign of eQVzz, for the ground level's tabulated quadrupole moment Q of +751 mb (Stone, IAEA, INDC(NDS)-0833, 2021).", "By Löwdin's projections in the DFT code, Ir's d orbitals hold 7.90 electrons, and dxy + dx²−y² − (dxz + dyz)/2 − dz² is −0.05, with z along the axis of Vzz. These counts move charge from anions to cations, so they compare only between sites with like neighbours, and to about 0.03 electron. A positive imbalance makes Vzz more positive, but uneven p orbitals, which aren't counted, often outweigh it.", "The isomer shift is against Ir metal, from the density at the nucleus by a straight line that is fitted to the measured shifts of 7 sites. So few sites make the known error itself unsure, and five of them are complex ions, which we calculated in salts of our own choice."]}, "run_times": {"this_property": ["r²SCAN single point with electric field gradients (10 atoms, 2,618 k-points): 1.7 min on 16 vCPUs (Intel Xeon).", "r²SCAN single point with electric field gradients on a coarser k-mesh as a check (10 atoms, 1,350 k-points): 76 s on 16 vCPUs (Intel Xeon).", "r²SCAN single point (10 atoms, 616 k-points): 32 s on 16 vCPUs (AMD EPYC).", "Together these used 55 vCPU-minutes."]}}